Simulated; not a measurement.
{"material": "amorphous Ta₀.₈Dy₀.₂O₂.₃ on 4H-SiC", "family": "amorphous insulators on GaN and silicon carbide", "design": {"channel": "4H-SiC", "host": "Ta", "guest": "Dy", "share": 0.2, "nitrogen": 0}, "what": "one periodic stack of amorphous Ta₀.₈Dy₀.₂O₂.₃ and 4H-SiC(0001), with two interfaces", "formula": "Dy6Ta24C120H24O81Si120", "method": "Quenched from the melt with the learned potential PET-MAD, and partly relaxed in r²SCAN (our DFT code) with the channel's inner planes held. The barriers use this stack's line-up, HSE06 edges for the channel, and dielectric-dependent PBE0 edges for the vibrating glass. The channel is two mirrored halves, whose backs are capped with hydrogen and face each other across a gap.", "check_against_measurements": {"summary": "Barriers for holes were compared with 18 photoemission values from three groups, mostly of simple oxides on GaN. A change of insulator within one group's values was 0.63 eV off, against 1.03 eV for predicting no change, but among the metal oxides alone it was hardly better than predicting no change. Barriers for electrons failed the same check (1.6 eV off, no better than no change), and oxynitrides, the interface's own dipole and the other properties are unchecked.", "properties": {"barrier for holes": {"bar": "missed, with an error in a change of 0.63 eV, where 0.5 was allowed and predicting no change gives 1.03", "least_change_taken_as_resolved": "0.65 eV"}}, "failed": {"barrier for electrons": "an error in a change of 1.63 eV, against a bar of 0.50 and 1.60 for predicting no change"}}, "known_limit": "Against 12 measured cases on GaN and SiC, ten of this method's conduction edges were within about 0.8 eV, as often high as low. MgO's was about 3 eV too low, and that of an oxide of Al and Ti 1.5 eV too high. So a change in the barrier for electrons between insulators was no better than predicting none. Where our DFT code holds a lanthanide's 4f shell in the core, it uses pslibrary's PAW files with an added f projector. That projector was set by agreement with VASP, so a repeat in VASP isn't wholly independent.", "caveats": ["The learned potential treated Dy as Y. DFT has Dy with its 4f shell in the core, so the edges leave out any 4f levels.", "By our own rule, a cell is partly crystallised if its cations' strongest Bragg peak is over half a perfect crystal's. Glassy ones have 0.15 to 0.4 of it, and some lie between.", "The hybrid's gaps of these glasses can miss those of real films by about 2 eV either way. Silica's is 9.9 eV against a measured 8.9 (Afanas'ev and Stesmans, 2000), and MgO's barriers on GaN are 2.3 eV for holes and 0.1 for electrons, against a measured 1.2 and 2.8 (Supardan and colleagues, 2019)."], "quench_ps": 13.8, "partly_crystallised": false, "strongest_bragg_peak_of_the_cations": 0.323, "barriers_ev": {"electrons": 0.077, "holes": 2.411}, "r2scan_gap_at_one_k_point_ev": 2.328, "largest_force_left_ev_angstrom": 0.115, "structure_from_learned_potential": {"lattice_angstrom": [[9.228, 5.328, 0.0], [-9.228, 5.328, 0.0], [0.0, 0.0, 46.917]], "sites_fractional": [["Si", 0.0037, 0.5044, 0.5852], ["Si", 0.1684, 0.8319, 0.5827], ["Si", 0.0006, 0.0005, 0.5854], ["Si", 0.1655, 0.3314, 0.5858], ["Si", 0.331, 0.6645, 0.5831], ["Si", 0.3366, 0.1679, 0.5839], ["Si", 0.5026, 0.5022, 0.5834], ["Si", 0.6639, 0.835, 0.5831], ["Si", 0.4995, 0.001, 0.5825], ["Si", 0.6648, 0.3319, 0.5836], ["Si", 0.8315, 0.6687, 0.5839], ["Si", 0.828, 0.1638, 0.5857], ["C", 0.1664, 0.666, 0.5696], ["C", 0.333, 0.0004, 0.57], ["C", 0.1678, 0.1668, 0.5714], ["C", 0.3327, 0.4981, 0.5712], ["C", 0.4982, 0.8328, 0.5701], ["C", 0.5003, 0.3347, 0.5702], ["C", 0.6665, 0.67, 0.5699], ["C", 0.8327, 0.0003, 0.5715], ["C", 0.6667, 0.1668, 0.57], ["C", 0.8341, 0.5011, 0.5719], ["C", 0.0007, 0.8336, 0.571], ["C", 0.9976, 0.3328, 0.5722], ["Si", 0.1662, 0.6661, 0.53], ["Si", 0.3331, 0.0002, 0.5301], ["Si", 0.1668, 0.1668, 0.531], ["Si", 0.3328, 0.4991, 0.5307], ["Si", 0.4997, 0.833, 0.5301], ["Si", 0.4997, 0.3335, 0.5303], ["Si", 0.6667, 0.6675, 0.5301], ["Si", 0.8334, 0.0003, 0.5309], ["Si", 0.6672, 0.167, 0.5303], ["Si", 0.8338, 0.5002, 0.531], ["Si", 0.0, 0.8335, 0.5307], ["Si", 0.9992, 0.3331, 0.5314], ["C", 0.1667, 0.5, 0.5171], ["C", 0.3333, 0.8333, 0.5171], ["C", 0.1667, 1.0, 0.5171], ["C", 0.3333, 0.3333, 0.5171], ["C", 0.5, 0.6667, 0.5171], ["C", 0.5, 0.1667, 0.5171], ["C", 0.6667, 0.5, 0.5171], ["C", 0.8333, 0.8333, 0.5171], ["C", 0.6667, 1.0, 0.5171], ["C", 0.8333, 0.3333, 0.5171], ["C", 0.0, 0.6667, 0.5171], ["C", 0.0, 0.1667, 0.5171], ["Si", 0.1667, 0.5, 0.4768], ["Si", 0.3333, 0.8333, 0.4768], ["Si", 0.1667, 1.0, 0.4768], ["Si", 0.3333, 0.3333, 0.4768], ["Si", 0.5, 0.6667, 0.4768], ["Si", 0.5, 0.1667, 0.4768], ["Si", 0.6667, 0.5, 0.4768], ["Si", 0.8333, 0.8333, 0.4768], ["Si", 0.6667, 1.0, 0.4768], ["Si", 0.8333, 0.3333, 0.4768], ["Si", 0.0, 0.6667, 0.4768], ["Si", 0.0, 0.1667, 0.4768], ["C", 0.1667, 0.6667, 0.4633], ["C", 0.3333, 0.0, 0.4633], ["C", 0.1667, 0.1667, 0.4633], ["C", 0.3333, 0.5, 0.4633], ["C", 0.5, 0.8333, 0.4633], ["C", 0.5, 0.3333, 0.4633], ["C", 0.6667, 0.6667, 0.4633], ["C", 0.8333, 0.0, 0.4633], ["C", 0.6667, 0.1667, 0.4633], ["C", 0.8333, 0.5, 0.4633], ["C", 0.0, 0.8333, 0.4633], ["C", 0.0, 0.3333, 0.4633], ["Si", 0.1667, 0.6667, 0.4231], ["Si", 0.3333, 0.0, 0.4231], ["Si", 0.1667, 0.1667, 0.4231], ["Si", 0.3333, 0.5, 0.4231], ["Si", 0.5, 0.8333, 0.4231], ["Si", 0.5, 0.3333, 0.4231], ["Si", 0.6667, 0.6667, 0.4231], ["Si", 0.8333, 0.0, 0.4231], ["Si", 0.6667, 0.1667, 0.4231], ["Si", 0.8333, 0.5, 0.4231], ["Si", 0.0, 0.8333, 0.4231], ["Si", 0.0, 0.3333, 0.4231], ["C", 1.0, 0.5, 0.4098], ["C", 0.1667, 0.8333, 0.4098], ["C", 0.0, 0.0, 0.4098], ["C", 0.1667, 0.3333, 0.4098], ["C", 0.3333, 0.6667, 0.4098], ["C", 0.3333, 0.1667, 0.4098], ["C", 0.5, 0.5, 0.4098], ["C", 0.6667, 0.8333, 0.4098], ["C", 0.5, 1.0, 0.4098], ["C", 0.6667, 0.3333, 0.4098], ["C", 0.8333, 0.6667, 0.4098], ["C", 0.8333, 0.1667, 0.4098], ["Si", 1.0, 0.5, 0.3694], ["Si", 0.1667, 0.8333, 0.3694], ["Si", 0.0, 0.0, 0.3694], ["Si", 0.1667, 0.3333, 0.3694], ["Si", 0.3333, 0.6667, 0.3694], ["Si", 0.3333, 0.1667, 0.3694], ["Si", 0.5, 0.5, 0.3694], ["Si", 0.6667, 0.8333, 0.3694], ["Si", 0.5, 1.0, 0.3694], ["Si", 0.6667, 0.3333, 0.3694], ["Si", 0.8333, 0.6667, 0.3694], ["Si", 0.8333, 0.1667, 0.3694], ["C", 0.1667, 0.6667, 0.356], ["C", 0.3333, 0.0, 0.356], ["C", 0.1667, 0.1667, 0.356], ["C", 0.3333, 0.5, 0.356], ["C", 0.5, 0.8333, 0.356], ["C", 0.5, 0.3333, 0.356], ["C", 0.6667, 0.6667, 0.356], ["C", 0.8333, 0.0, 0.356], ["C", 0.6667, 0.1667, 0.356], ["C", 0.8333, 0.5, 0.356], ["C", 0.0, 0.8333, 0.356], ["C", 0.0, 0.3333, 0.356], ["H", 0.1667, 0.6667, 0.3332], ["H", 0.3333, 0.0, 0.3332], ["H", 0.1667, 0.1667, 0.3332], ["H", 0.3333, 0.5, 0.3332], ["H", 0.5, 0.8333, 0.3332], ["H", 0.5, 0.3333, 0.3332], ["H", 0.6667, 0.6667, 0.3332], ["H", 0.8333, 0.0, 0.3332], ["H", 0.6667, 0.1667, 0.3332], ["H", 0.8333, 0.5, 0.3332], ["H", 0.0, 0.8333, 0.3332], ["H", 0.0, 0.3333, 0.3332], ["Si", 0.9986, 0.5028, 0.9995], ["Si", 0.1642, 0.8354, 0.9972], ["Si", 0.0011, 0.0038, 0.9994], ["Si", 0.1668, 0.3341, 0.9982], ["Si", 0.3367, 0.6687, 0.9988], ["Si", 0.3355, 0.1668, 0.0007], ["Si", 0.4984, 0.501, 0.0026], ["Si", 0.672, 0.8406, 0.0023], ["Si", 0.501, 0.9973, 0.9988], ["Si", 0.6657, 0.3391, 0.0005], ["Si", 0.8295, 0.6703, 0.0001], ["Si", 0.8345, 0.1758, 0.9979], ["C", 0.1686, 0.6696, 0.0113], ["C", 0.3339, 0.9983, 0.0123], ["C", 0.1688, 0.1685, 0.0129], ["C", 0.3312, 0.5013, 0.013], ["C", 0.5008, 0.8338, 0.0139], ["C", 0.4993, 0.3342, 0.0144], ["C", 0.6659, 0.6698, 0.0145], ["C", 0.8372, 0.0092, 0.0132], ["C", 0.6652, 0.1691, 0.012], ["C", 0.833, 0.5046, 0.0136], ["C", 0.9987, 0.8351, 0.0128], ["C", 0.0009, 0.3369, 0.0128], ["Si", 0.1671, 0.6673, 0.0527], ["Si", 0.3332, 0.9991, 0.0531], ["Si", 0.1668, 0.1669, 0.0533], ["Si", 0.3322, 0.5002, 0.0535], ["Si", 0.4996, 0.8332, 0.0538], ["Si", 0.4998, 0.333, 0.0542], ["Si", 0.6669, 0.6674, 0.0543], ["Si", 0.8346, 0.0025, 0.0535], ["Si", 0.6665, 0.1669, 0.053], ["Si", 0.8336, 0.501, 0.0537], ["Si", 1.0, 0.8336, 0.0531], ["Si", 0.0001, 0.3337, 0.0531], ["C", 0.1667, 0.5, 0.067], ["C", 0.3333, 0.8333, 0.067], ["C", 0.1667, 1.0, 0.067], ["C", 0.3333, 0.3333, 0.067], ["C", 0.5, 0.6667, 0.067], ["C", 0.5, 0.1667, 0.067], ["C", 0.6667, 0.5, 0.067], ["C", 0.8333, 0.8333, 0.067], ["C", 0.6667, 1.0, 0.067], ["C", 0.8333, 0.3333, 0.067], ["C", 0.0, 0.6667, 0.067], ["C", 0.0, 0.1667, 0.067], ["Si", 0.1667, 0.5, 0.1073], ["Si", 0.3333, 0.8333, 0.1073], ["Si", 0.1667, 1.0, 0.1073], ["Si", 0.3333, 0.3333, 0.1073], ["Si", 0.5, 0.6667, 0.1073], ["Si", 0.5, 0.1667, 0.1073], ["Si", 0.6667, 0.5, 0.1073], ["Si", 0.8333, 0.8333, 0.1073], ["Si", 0.6667, 1.0, 0.1073], ["Si", 0.8333, 0.3333, 0.1073], ["Si", 0.0, 0.6667, 0.1073], ["Si", 0.0, 0.1667, 0.1073], ["C", 0.1667, 0.6667, 0.1208], ["C", 0.3333, 0.0, 0.1208], ["C", 0.1667, 0.1667, 0.1208], ["C", 0.3333, 0.5, 0.1208], ["C", 0.5, 0.8333, 0.1208], ["C", 0.5, 0.3333, 0.1208], ["C", 0.6667, 0.6667, 0.1208], ["C", 0.8333, 0.0, 0.1208], ["C", 0.6667, 0.1667, 0.1208], ["C", 0.8333, 0.5, 0.1208], ["C", 0.0, 0.8333, 0.1208], ["C", 0.0, 0.3333, 0.1208], ["Si", 0.1667, 0.6667, 0.161], ["Si", 0.3333, 0.0, 0.161], ["Si", 0.1667, 0.1667, 0.161], ["Si", 0.3333, 0.5, 0.161], ["Si", 0.5, 0.8333, 0.161], ["Si", 0.5, 0.3333, 0.161], ["Si", 0.6667, 0.6667, 0.161], ["Si", 0.8333, 0.0, 0.161], ["Si", 0.6667, 0.1667, 0.161], ["Si", 0.8333, 0.5, 0.161], ["Si", 0.0, 0.8333, 0.161], ["Si", 0.0, 0.3333, 0.161], ["C", 1.0, 0.5, 0.1743], ["C", 0.1667, 0.8333, 0.1743], ["C", 0.0, 0.0, 0.1743], ["C", 0.1667, 0.3333, 0.1743], ["C", 0.3333, 0.6667, 0.1743], ["C", 0.3333, 0.1667, 0.1743], ["C", 0.5, 0.5, 0.1743], ["C", 0.6667, 0.8333, 0.1743], ["C", 0.5, 1.0, 0.1743], ["C", 0.6667, 0.3333, 0.1743], ["C", 0.8333, 0.6667, 0.1743], ["C", 0.8333, 0.1667, 0.1743], ["Si", 1.0, 0.5, 0.2147], ["Si", 0.1667, 0.8333, 0.2147], ["Si", 0.0, 0.0, 0.2147], ["Si", 0.1667, 0.3333, 0.2147], ["Si", 0.3333, 0.6667, 0.2147], ["Si", 0.3333, 0.1667, 0.2147], ["Si", 0.5, 0.5, 0.2147], ["Si", 0.6667, 0.8333, 0.2147], ["Si", 0.5, 1.0, 0.2147], ["Si", 0.6667, 0.3333, 0.2147], ["Si", 0.8333, 0.6667, 0.2147], ["Si", 0.8333, 0.1667, 0.2147], ["C", 0.1667, 0.6667, 0.2281], ["C", 0.3333, 0.0, 0.2281], ["C", 0.1667, 0.1667, 0.2281], ["C", 0.3333, 0.5, 0.2281], ["C", 0.5, 0.8333, 0.2281], ["C", 0.5, 0.3333, 0.2281], ["C", 0.6667, 0.6667, 0.2281], ["C", 0.8333, 0.0, 0.2281], ["C", 0.6667, 0.1667, 0.2281], ["C", 0.8333, 0.5, 0.2281], ["C", 0.0, 0.8333, 0.2281], ["C", 0.0, 0.3333, 0.2281], ["H", 0.1667, 0.6667, 0.2509], ["H", 0.3333, 0.0, 0.2509], ["H", 0.1667, 0.1667, 0.2509], ["H", 0.3333, 0.5, 0.2509], ["H", 0.5, 0.8333, 0.2509], ["H", 0.5, 0.3333, 0.2509], ["H", 0.6667, 0.6667, 0.2509], ["H", 0.8333, 0.0, 0.2509], ["H", 0.6667, 0.1667, 0.2509], ["H", 0.8333, 0.5, 0.2509], ["H", 0.0, 0.8333, 0.2509], ["H", 0.0, 0.3333, 0.2509], ["O", 0.6356, 0.084, 0.733], ["O", 0.8138, 0.1527, 0.6207], ["Ta", 0.8745, 0.9386, 0.7995], ["Ta", 0.6628, 0.678, 0.6419], ["O", 0.0736, 0.9956, 0.7952], ["Ta", 0.4041, 0.2241, 0.836], ["O", 0.3543, 0.1669, 0.9658], ["O", 0.522, 0.2079, 0.8635], ["O", 0.776, 0.319, 0.773], ["O", 0.0439, 0.2177, 0.8824], ["O", 0.7434, 0.5611, 0.7767], ["Ta", 0.8989, 0.2871, 0.7961], ["O", 0.2386, 0.8047, 0.7879], ["O", 0.0256, 0.5217, 0.6204], ["O", 0.7739, 0.1737, 0.8723], ["O", 0.6643, 0.2282, 0.9172], ["O", 0.6498, 0.8326, 0.62], ["O", 0.1424, 0.4237, 0.8459], ["O", 0.6161, 0.1326, 0.6656], ["Ta", 0.0079, 0.6973, 0.8578], ["O", 0.0986, 0.4123, 0.7891], ["O", 0.7997, 0.6365, 0.8589], ["O", 0.1866, 0.1271, 0.9162], ["O", 0.5281, 0.5924, 0.6713], ["O", 0.8371, 0.1972, 0.9627], ["Dy", 0.0914, 0.7132, 0.7144], ["O", 0.3193, 0.6638, 0.6175], ["Ta", 0.2643, 0.4813, 0.8146], ["Ta", 0.5783, 0.0884, 0.8864], ["Ta", 0.7451, 0.5894, 0.8201], ["O", 0.3914, 0.04, 0.9075], ["O", 0.6698, 0.3582, 0.9655], ["O", 0.8148, 0.6761, 0.6182], ["Ta", 0.5299, 0.8243, 0.9432], ["O", 0.9754, 0.496, 0.9649], ["O", 0.9353, 0.9671, 0.8437], ["O", 0.5571, 0.9191, 0.9082], ["Ta", 0.5142, 0.2232, 0.6502], ["Ta", 0.0321, 0.352, 0.7228], ["O", 0.2339, 0.4585, 0.722], ["O", 0.3616, 0.0704, 0.8113], ["O", 0.7231, 0.7505, 0.811], ["Ta", 0.4023, 0.6257, 0.7397], ["O", 0.5959, 0.6841, 0.9239], ["Ta", 0.0418, 0.0325, 0.8764], ["Dy", 0.0051, 0.1795, 0.9344], ["O", 0.5193, 0.9439, 0.79], ["O", 0.407, 0.8203, 0.6623], ["Ta", 0.8236, 0.3796, 0.9378], ["O", 0.178, 0.8268, 0.6179], ["Ta", 0.2001, 0.9451, 0.7757], ["O", 0.0042, 0.5399, 0.874], ["O", 0.525, 0.5202, 0.618], ["O", 0.951, 0.2331, 0.6914], ["Ta", 0.7705, 0.4629, 0.7481], ["Ta", 0.3718, 0.1797, 0.9264], ["Ta", 0.5943, 0.9589, 0.6504], ["O", 0.9557, 0.3558, 0.9128], ["Ta", 0.6497, 0.546, 0.6979], ["O", 0.8388, 0.9209, 0.7612], ["Dy", 0.9897, 0.8369, 0.9352], ["O", 0.5044, 0.4972, 0.968], ["O", 0.8374, 0.6183, 0.7189], ["O", 0.3103, 0.7527, 0.733], ["O", 0.3742, 0.6815, 0.8257], ["O", 0.5651, 0.8214, 0.7393], ["O", 0.6825, 0.8555, 0.9671], ["O", 0.8047, 0.5354, 0.9213], ["O", 0.5354, 0.5739, 0.7255], ["O", 0.4973, 0.3756, 0.9161], ["O", 0.3496, 0.1614, 0.6189], ["Dy", 0.7767, 0.9994, 0.7232], ["O", 0.5083, 0.9717, 0.964], ["O", 0.2374, 0.1401, 0.8588], ["O", 0.5875, 0.403, 0.8234], ["O", 0.6468, 0.3168, 0.6178], ["O", 0.9479, 0.6502, 0.8173], ["O", 0.2038, 0.8056, 0.8436], ["O", 0.3625, 0.6808, 0.9631], ["O", 0.3665, 0.0447, 0.7517], ["O", 0.9634, 0.4806, 0.7313], ["O", 0.7101, 0.9285, 0.6758], ["O", 0.5075, 0.9612, 0.852], ["O", 0.3738, 0.569, 0.7763], ["O", 0.1507, 0.8387, 0.9629], ["Ta", 0.9645, 0.3361, 0.8709], ["Ta", 0.4759, 0.9446, 0.7517], ["O", 0.5047, 0.0009, 0.6169], ["O", 0.3301, 0.3521, 0.8183], ["O", 0.3464, 0.1232, 0.6714], ["O", 0.9138, 0.9659, 0.9086], ["O", 0.1259, 0.5378, 0.6726], ["Ta", 0.6325, 0.5444, 0.9376], ["Dy", 0.9943, 0.3246, 0.6459], ["Dy", 0.1583, 0.9845, 0.6466], ["O", 0.8073, 0.6744, 0.9649], ["O", 0.1364, 0.795, 0.6711], ["O", 0.1562, 0.3265, 0.6201], ["O", 0.7921, 0.6976, 0.6722], ["O", 0.0057, 0.9992, 0.6196], ["Ta", 0.2076, 0.6925, 0.6471], ["O", 0.881, 0.3469, 0.8311], ["O", 0.0516, 0.8483, 0.8856], ["O", 0.605, 0.3964, 0.6702], ["Ta", 0.3785, 0.8607, 0.8233], ["O", 0.9465, 0.2111, 0.7495], ["O", 0.0827, 0.8538, 0.745], ["O", 0.9961, 0.0041, 0.9646], ["O", 0.8392, 0.0947, 0.8045], ["O", 0.6111, 0.3758, 0.7256], ["O", 0.1643, 0.3262, 0.964]]}, "structure_after_r2scan": {"lattice_angstrom": [[9.228, 5.328, 0.0], [-9.228, 5.328, 0.0], [0.0, 0.0, 46.917]], "sites_fractional": [["Si", 0.0028, 0.5029, 0.5847], ["Si", 0.1674, 0.831, 0.5825], ["Si", 0.0011, 0.0014, 0.5858], ["Si", 0.1675, 0.3325, 0.5856], ["Si", 0.3313, 0.6651, 0.583], ["Si", 0.3363, 0.1673, 0.5843], ["Si", 0.504, 0.5051, 0.5844], ["Si", 0.6637, 0.8339, 0.5827], ["Si", 0.4995, 0.0014, 0.5827], ["Si", 0.6648, 0.3318, 0.584], ["Si", 0.8308, 0.6706, 0.5848], ["Si", 0.8294, 0.1639, 0.5849], ["C", 0.166, 0.6655, 0.5697], ["C", 0.333, 0.9999, 0.5703], ["C", 0.1683, 0.167, 0.5716], ["C", 0.3339, 0.4994, 0.5714], ["C", 0.498, 0.8337, 0.5703], ["C", 0.5003, 0.3358, 0.5711], ["C", 0.667, 0.6698, 0.5699], ["C", 0.8332, 0.9996, 0.5714], ["C", 0.6662, 0.1667, 0.5702], ["C", 0.8337, 0.5021, 0.5726], ["C", 0.0004, 0.8339, 0.5714], ["C", 0.999, 0.3332, 0.572], ["Si", 0.1661, 0.6659, 0.53], ["Si", 0.3332, 0.0001, 0.5302], ["Si", 0.1671, 0.1667, 0.5311], ["Si", 0.3333, 0.4993, 0.5308], ["Si", 0.4996, 0.8333, 0.5301], ["Si", 0.4996, 0.3338, 0.5307], ["Si", 0.6668, 0.6673, 0.5302], ["Si", 0.8336, 0.9999, 0.5308], ["Si", 0.6668, 0.1667, 0.5303], ["Si", 0.8336, 0.5004, 0.5312], ["Si", 0.9997, 0.8334, 0.5308], ["Si", 0.9996, 0.3332, 0.5311], ["C", 0.1667, 0.5, 0.5171], ["C", 0.3333, 0.8333, 0.5171], ["C", 0.1667, 1.0, 0.5171], ["C", 0.3333, 0.3333, 0.5171], ["C", 0.5, 0.6667, 0.5171], ["C", 0.5, 0.1667, 0.5171], ["C", 0.6667, 0.5, 0.5171], ["C", 0.8333, 0.8333, 0.5171], ["C", 0.6667, 1.0, 0.5171], ["C", 0.8333, 0.3333, 0.5171], ["C", 0.0, 0.6667, 0.5171], ["C", 0.0, 0.1667, 0.5171], ["Si", 0.1667, 0.5, 0.4768], ["Si", 0.3333, 0.8333, 0.4768], ["Si", 0.1667, 1.0, 0.4768], ["Si", 0.3333, 0.3333, 0.4768], ["Si", 0.5, 0.6667, 0.4768], ["Si", 0.5, 0.1667, 0.4768], ["Si", 0.6667, 0.5, 0.4768], ["Si", 0.8333, 0.8333, 0.4768], ["Si", 0.6667, 1.0, 0.4768], ["Si", 0.8333, 0.3333, 0.4768], ["Si", 0.0, 0.6667, 0.4768], ["Si", 0.0, 0.1667, 0.4768], ["C", 0.1667, 0.6667, 0.4633], ["C", 0.3333, 0.0, 0.4633], ["C", 0.1667, 0.1667, 0.4633], ["C", 0.3333, 0.5, 0.4633], ["C", 0.5, 0.8333, 0.4633], ["C", 0.5, 0.3333, 0.4633], ["C", 0.6667, 0.6667, 0.4633], ["C", 0.8333, 0.0, 0.4633], ["C", 0.6667, 0.1667, 0.4633], ["C", 0.8333, 0.5, 0.4633], ["C", 0.0, 0.8333, 0.4633], ["C", 0.0, 0.3333, 0.4633], ["Si", 0.1667, 0.6667, 0.4231], ["Si", 0.3333, 0.0, 0.4231], ["Si", 0.1667, 0.1667, 0.4231], ["Si", 0.3333, 0.5, 0.4231], ["Si", 0.5, 0.8333, 0.4231], ["Si", 0.5, 0.3333, 0.4231], ["Si", 0.6667, 0.6667, 0.4231], ["Si", 0.8333, 0.0, 0.4231], ["Si", 0.6667, 0.1667, 0.4231], ["Si", 0.8333, 0.5, 0.4231], ["Si", 0.0, 0.8333, 0.4231], ["Si", 0.0, 0.3333, 0.4231], ["C", 1.0, 0.5, 0.4098], ["C", 0.1667, 0.8333, 0.4098], ["C", 0.0, 0.0, 0.4098], ["C", 0.1667, 0.3333, 0.4098], ["C", 0.3333, 0.6667, 0.4098], ["C", 0.3333, 0.1667, 0.4098], ["C", 0.5, 0.5, 0.4098], ["C", 0.6667, 0.8333, 0.4098], ["C", 0.5, 1.0, 0.4098], ["C", 0.6667, 0.3333, 0.4098], ["C", 0.8333, 0.6667, 0.4098], ["C", 0.8333, 0.1667, 0.4098], ["Si", 1.0, 0.5, 0.3694], ["Si", 0.1667, 0.8333, 0.3694], ["Si", 0.0, 0.0, 0.3694], ["Si", 0.1667, 0.3333, 0.3694], ["Si", 0.3333, 0.6667, 0.3694], ["Si", 0.3333, 0.1667, 0.3694], ["Si", 0.5, 0.5, 0.3694], ["Si", 0.6667, 0.8333, 0.3694], ["Si", 0.5, 1.0, 0.3694], ["Si", 0.6667, 0.3333, 0.3694], ["Si", 0.8333, 0.6667, 0.3694], ["Si", 0.8333, 0.1667, 0.3694], ["C", 0.1667, 0.6667, 0.356], ["C", 0.3333, 0.0, 0.356], ["C", 0.1667, 0.1667, 0.356], ["C", 0.3333, 0.5, 0.356], ["C", 0.5, 0.8333, 0.356], ["C", 0.5, 0.3333, 0.356], ["C", 0.6667, 0.6667, 0.356], ["C", 0.8333, 0.0, 0.356], ["C", 0.6667, 0.1667, 0.356], ["C", 0.8333, 0.5, 0.356], ["C", 0.0, 0.8333, 0.356], ["C", 0.0, 0.3333, 0.356], ["H", 0.1667, 0.6667, 0.3332], ["H", 0.3333, 0.0, 0.3332], ["H", 0.1667, 0.1667, 0.3332], ["H", 0.3333, 0.5, 0.3332], ["H", 0.5, 0.8333, 0.3332], ["H", 0.5, 0.3333, 0.3332], ["H", 0.6667, 0.6667, 0.3332], ["H", 0.8333, 0.0, 0.3332], ["H", 0.6667, 0.1667, 0.3332], ["H", 0.8333, 0.5, 0.3332], ["H", 0.0, 0.8333, 0.3332], ["H", 0.0, 0.3333, 0.3332], ["Si", 0.998, 0.499, 0.9996], ["Si", 0.1641, 0.8325, 0.9977], ["Si", 0.0003, 0.9997, 0.9995], ["Si", 0.1658, 0.3301, 0.9984], ["Si", 0.3356, 0.6646, 0.9993], ["Si", 0.3353, 0.164, 0.0008], ["Si", 0.4981, 0.4975, 0.0027], ["Si", 0.671, 0.8368, 0.0026], ["Si", 0.5005, 0.9939, 0.9991], ["Si", 0.6655, 0.3352, 0.0007], ["Si", 0.8286, 0.6662, 0.0004], ["Si", 0.8343, 0.172, 0.9983], ["C", 0.1678, 0.6665, 0.0114], ["C", 0.3338, 0.996, 0.0124], ["C", 0.1682, 0.1651, 0.0129], ["C", 0.3308, 0.4976, 0.0131], ["C", 0.5003, 0.8308, 0.0141], ["C", 0.4992, 0.3314, 0.0144], ["C", 0.6652, 0.6668, 0.0145], ["C", 0.8365, 0.0057, 0.0132], ["C", 0.665, 0.1659, 0.012], ["C", 0.8328, 0.5013, 0.0136], ["C", 0.9979, 0.8318, 0.0128], ["C", 0.0007, 0.3341, 0.0129], ["Si", 0.1669, 0.6666, 0.0528], ["Si", 0.3333, 0.9987, 0.0531], ["Si", 0.1668, 0.1663, 0.0533], ["Si", 0.3321, 0.4994, 0.0535], ["Si", 0.4995, 0.8327, 0.0539], ["Si", 0.4998, 0.3325, 0.0542], ["Si", 0.6666, 0.6668, 0.0543], ["Si", 0.8345, 0.002, 0.0535], ["Si", 0.6663, 0.1663, 0.0531], ["Si", 0.8334, 0.5004, 0.0537], ["Si", 0.9997, 0.833, 0.0532], ["Si", 0.0001, 0.3332, 0.0531], ["C", 0.1667, 0.5, 0.067], ["C", 0.3333, 0.8333, 0.067], ["C", 0.1667, 1.0, 0.067], ["C", 0.3333, 0.3333, 0.067], ["C", 0.5, 0.6667, 0.067], ["C", 0.5, 0.1667, 0.067], ["C", 0.6667, 0.5, 0.067], ["C", 0.8333, 0.8333, 0.067], ["C", 0.6667, 1.0, 0.067], ["C", 0.8333, 0.3333, 0.067], ["C", 0.0, 0.6667, 0.067], ["C", 0.0, 0.1667, 0.067], ["Si", 0.1667, 0.5, 0.1073], ["Si", 0.3333, 0.8333, 0.1073], ["Si", 0.1667, 1.0, 0.1073], ["Si", 0.3333, 0.3333, 0.1073], ["Si", 0.5, 0.6667, 0.1073], ["Si", 0.5, 0.1667, 0.1073], ["Si", 0.6667, 0.5, 0.1073], ["Si", 0.8333, 0.8333, 0.1073], ["Si", 0.6667, 1.0, 0.1073], ["Si", 0.8333, 0.3333, 0.1073], ["Si", 0.0, 0.6667, 0.1073], ["Si", 0.0, 0.1667, 0.1073], ["C", 0.1667, 0.6667, 0.1208], ["C", 0.3333, 0.0, 0.1208], ["C", 0.1667, 0.1667, 0.1208], ["C", 0.3333, 0.5, 0.1208], ["C", 0.5, 0.8333, 0.1208], ["C", 0.5, 0.3333, 0.1208], ["C", 0.6667, 0.6667, 0.1208], ["C", 0.8333, 0.0, 0.1208], ["C", 0.6667, 0.1667, 0.1208], ["C", 0.8333, 0.5, 0.1208], ["C", 0.0, 0.8333, 0.1208], ["C", 0.0, 0.3333, 0.1208], ["Si", 0.1667, 0.6667, 0.161], ["Si", 0.3333, 0.0, 0.161], ["Si", 0.1667, 0.1667, 0.161], ["Si", 0.3333, 0.5, 0.161], ["Si", 0.5, 0.8333, 0.161], ["Si", 0.5, 0.3333, 0.161], ["Si", 0.6667, 0.6667, 0.161], ["Si", 0.8333, 0.0, 0.161], ["Si", 0.6667, 0.1667, 0.161], ["Si", 0.8333, 0.5, 0.161], ["Si", 0.0, 0.8333, 0.161], ["Si", 0.0, 0.3333, 0.161], ["C", 1.0, 0.5, 0.1743], ["C", 0.1667, 0.8333, 0.1743], ["C", 0.0, 0.0, 0.1743], ["C", 0.1667, 0.3333, 0.1743], ["C", 0.3333, 0.6667, 0.1743], ["C", 0.3333, 0.1667, 0.1743], ["C", 0.5, 0.5, 0.1743], ["C", 0.6667, 0.8333, 0.1743], ["C", 0.5, 1.0, 0.1743], ["C", 0.6667, 0.3333, 0.1743], ["C", 0.8333, 0.6667, 0.1743], ["C", 0.8333, 0.1667, 0.1743], ["Si", 1.0, 0.5, 0.2147], ["Si", 0.1667, 0.8333, 0.2147], ["Si", 0.0, 0.0, 0.2147], ["Si", 0.1667, 0.3333, 0.2147], ["Si", 0.3333, 0.6667, 0.2147], ["Si", 0.3333, 0.1667, 0.2147], ["Si", 0.5, 0.5, 0.2147], ["Si", 0.6667, 0.8333, 0.2147], ["Si", 0.5, 1.0, 0.2147], ["Si", 0.6667, 0.3333, 0.2147], ["Si", 0.8333, 0.6667, 0.2147], ["Si", 0.8333, 0.1667, 0.2147], ["C", 0.1667, 0.6667, 0.2281], ["C", 0.3333, 0.0, 0.2281], ["C", 0.1667, 0.1667, 0.2281], ["C", 0.3333, 0.5, 0.2281], ["C", 0.5, 0.8333, 0.2281], ["C", 0.5, 0.3333, 0.2281], ["C", 0.6667, 0.6667, 0.2281], ["C", 0.8333, 0.0, 0.2281], ["C", 0.6667, 0.1667, 0.2281], ["C", 0.8333, 0.5, 0.2281], ["C", 0.0, 0.8333, 0.2281], ["C", 0.0, 0.3333, 0.2281], ["H", 0.1667, 0.6667, 0.2509], ["H", 0.3333, 0.0, 0.2509], ["H", 0.1667, 0.1667, 0.2509], ["H", 0.3333, 0.5, 0.2509], ["H", 0.5, 0.8333, 0.2509], ["H", 0.5, 0.3333, 0.2509], ["H", 0.6667, 0.6667, 0.2509], ["H", 0.8333, 0.0, 0.2509], ["H", 0.6667, 0.1667, 0.2509], ["H", 0.8333, 0.5, 0.2509], ["H", 0.0, 0.8333, 0.2509], ["H", 0.0, 0.3333, 0.2509], ["O", 0.6458, 0.0525, 0.7317], ["O", 0.8187, 0.1552, 0.6196], ["Ta", 0.8765, 0.9068, 0.7982], ["Ta", 0.6671, 0.6807, 0.6449], ["O", 0.0766, 0.969, 0.7933], ["Ta", 0.4031, 0.2003, 0.8353], ["O", 0.3541, 0.1623, 0.9658], ["O", 0.5166, 0.1925, 0.8646], ["O", 0.7782, 0.2837, 0.7725], ["O", 0.0412, 0.1973, 0.881], ["O", 0.7589, 0.533, 0.776], ["Ta", 0.9026, 0.2535, 0.7951], ["O", 0.227, 0.7743, 0.7887], ["O", 0.0251, 0.5169, 0.6207], ["O", 0.7705, 0.1592, 0.873], ["O", 0.662, 0.2123, 0.9176], ["O", 0.6437, 0.8281, 0.6189], ["O", 0.1454, 0.4113, 0.846], ["O", 0.6252, 0.1039, 0.6663], ["Ta", 0.0062, 0.6778, 0.8579], ["O", 0.1025, 0.3786, 0.7893], ["O", 0.7958, 0.6091, 0.8579], ["O", 0.1851, 0.1126, 0.916], ["O", 0.5283, 0.5557, 0.6723], ["O", 0.8375, 0.191, 0.9629], ["Dy", 0.0892, 0.6746, 0.712], ["O", 0.3207, 0.6668, 0.6178], ["Ta", 0.2687, 0.4645, 0.8151], ["Ta", 0.5741, 0.0718, 0.887], ["Ta", 0.747, 0.559, 0.8188], ["O", 0.3892, 0.0231, 0.9085], ["O", 0.6704, 0.3508, 0.9655], ["O", 0.8155, 0.6844, 0.6195], ["Ta", 0.5268, 0.8152, 0.9438], ["O", 0.9744, 0.4882, 0.9649], ["O", 0.9366, 0.9363, 0.8428], ["O", 0.5561, 0.9054, 0.9081], ["Ta", 0.5179, 0.1907, 0.6485], ["Ta", 0.036, 0.3158, 0.7213], ["O", 0.2376, 0.4232, 0.7221], ["O", 0.3627, 0.0442, 0.8112], ["O", 0.7247, 0.7201, 0.8096], ["Ta", 0.4057, 0.5926, 0.7391], ["O", 0.5968, 0.674, 0.9244], ["Ta", 0.0394, 0.0099, 0.8759], ["Dy", 0.0062, 0.1687, 0.9345], ["O", 0.5128, 0.9106, 0.7883], ["O", 0.3929, 0.8034, 0.6635], ["Ta", 0.8239, 0.366, 0.9381], ["O", 0.1742, 0.8216, 0.618], ["Ta", 0.2003, 0.9154, 0.7733], ["O", 0.0012, 0.5197, 0.8738], ["O", 0.5283, 0.5312, 0.6189], ["O", 0.9589, 0.1997, 0.6893], ["Ta", 0.7729, 0.4267, 0.7472], ["Ta", 0.3704, 0.1664, 0.9265], ["Ta", 0.5763, 0.9266, 0.6494], ["O", 0.9543, 0.3393, 0.9126], ["Ta", 0.6478, 0.509, 0.6971], ["O", 0.8387, 0.8885, 0.7599], ["Dy", 0.9876, 0.8248, 0.9359], ["O", 0.5056, 0.4924, 0.9681], ["O", 0.8408, 0.5767, 0.7175], ["O", 0.3126, 0.7217, 0.7328], ["O", 0.3739, 0.6647, 0.8259], ["O", 0.5682, 0.7904, 0.7374], ["O", 0.6809, 0.8498, 0.9672], ["O", 0.8046, 0.5219, 0.9216], ["O", 0.5409, 0.5412, 0.7266], ["O", 0.4943, 0.3631, 0.9166], ["O", 0.3477, 0.1533, 0.6194], ["Dy", 0.7784, 0.9613, 0.7215], ["O", 0.5072, 0.9642, 0.9642], ["O", 0.2342, 0.1149, 0.8582], ["O", 0.5914, 0.3704, 0.8217], ["O", 0.6495, 0.3136, 0.6183], ["O", 0.9511, 0.625, 0.8177], ["O", 0.204, 0.7866, 0.8445], ["O", 0.3608, 0.6727, 0.9636], ["O", 0.3718, 0.0149, 0.7506], ["O", 0.9661, 0.4412, 0.7307], ["O", 0.6888, 0.8648, 0.6711], ["O", 0.5043, 0.9468, 0.8517], ["O", 0.3786, 0.5461, 0.7763], ["O", 0.1515, 0.8346, 0.9634], ["Ta", 0.9635, 0.3164, 0.8705], ["Ta", 0.48, 0.9142, 0.7497], ["O", 0.5016, 0.003, 0.6184], ["O", 0.3387, 0.3397, 0.8211], ["O", 0.354, 0.0977, 0.6709], ["O", 0.9141, 0.9529, 0.9084], ["O", 0.1164, 0.5254, 0.6733], ["Ta", 0.632, 0.533, 0.9376], ["Dy", 0.993, 0.3102, 0.6453], ["Dy", 0.1576, 0.9768, 0.6465], ["O", 0.8063, 0.6664, 0.9651], ["O", 0.128, 0.7798, 0.6707], ["O", 0.1611, 0.3293, 0.6201], ["O", 0.791, 0.6736, 0.6742], ["O", 0.0084, 0.0023, 0.6203], ["Ta", 0.1907, 0.6757, 0.6457], ["O", 0.8845, 0.3156, 0.83], ["O", 0.0473, 0.8278, 0.8863], ["O", 0.611, 0.3576, 0.6713], ["Ta", 0.376, 0.8431, 0.8231], ["O", 0.951, 0.1744, 0.748], ["O", 0.0843, 0.8206, 0.743], ["O", 0.9943, 0.9962, 0.9647], ["O", 0.84, 0.0606, 0.8042], ["O", 0.6067, 0.3418, 0.727], ["O", 0.1604, 0.3184, 0.9642]]}, "definitions": "The barrier for holes is the channel's valence edge less the insulator's, and that for electrons is the insulator's conduction edge less the channel's. By our own rule, the glass's valence edge passes over one filled level for every 20 anions, which in oxides usually puts it 0.2 to 0.7 eV under the highest, and with nitrogen can put it further. Its conduction edge passes over up to as many empty levels that are spread over fewer than ten atoms.", "run_times": ["r²SCAN and HSE06 on the channel's crystal in our DFT code (8 atoms): 8 s on 16 vCPUs (Intel Xeon).", "melt, quench and vibrations of the glass with PET-MAD, 6 runs (99 atoms): 904 to 1,791 s each on 4 vCPUs (AMD EPYC, Intel Xeon).", "r²SCAN relaxation of the glass in our DFT code, 6 runs (99 atoms): 197 to 873 s each on 16 vCPUs (Intel Xeon).", "levels of the glass in our DFT code, once with HSE06 and twice with dielectric-dependent PBE0, 6 runs (99 atoms): 336 to 474 s each on 16 vCPUs (Intel Xeon).", "melt and quench of the insulator on the channel with PET-MAD, 10 runs (279 atoms): 509 to 1,966 s each on 16 vCPUs (AMD EPYC, Intel Xeon).", "r²SCAN relaxation of the stack in our DFT code, 10 runs (375 atoms): 226 to 794 s each on 16 vCPUs (Intel Xeon)."]}